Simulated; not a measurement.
{"formula": "Ba2Ag2F7", "space_group": "C2/m", "property": "band gap", "method": {"name": "HSE06, without phonons or spin–orbit coupling", "program": "dft", "known_error": "We have no test on such magnets, and in our tests on 44 magnetic insulators of 3d metals HSE06 missed the measured gap by 0.7 eV on average."}, "notes": ["Coordinates of k are in the reciprocal axes of the conventional cell.", "The remaining notes are on the crystal's structure and ground state.", "r²SCAN can choose the wrong magnetic order, or give one to a crystal that really has none."], "caution": "The crystal's structure or ground state is in some doubt; see the notes after the results.", "structure": {"cell": {"a": 8.123, "b": 8.513, "c": 5.497, "beta": 97.59}, "sites": [["Ag", "4g", 0, 0.2642, 0], ["Ba", "4i", 0.2408, 0, 0.4201], ["F", "2a", 0, 0, 0], ["F", "4i", 0.4817, 0, 0.7593], ["F", "8j", 0.1722, 0.2224, 0.7292]], "relaxed_in": "r²SCAN", "starting_structure": "a calculated one from the Alexandria database"}, "values": {"band_gap_eV": 0.84, "gap_type": "direct", "valence_top_at": "zone-boundary point k = (0, 0, 0.5)", "conduction_bottom_at": "zone-boundary point k = (0, 0, 0.5)", "least_direct_gap_eV": 0.84, "sizes_of_the_largest_moments_within_atomic_spheres_μB": {"Ag": 0.32, "F": 0.16}}, "ground_state": {"method": "r²SCAN", "program": "dft", "energy_above_hull_meV_per_atom": 106, "band_gap_eV": 0.48, "magnetic_order": "ferromagnetic", "kind_of_order_is_decided_in_this_method": false}, "notes_on_the_results": {"notes": ["Both edges belong to the minority spin.", "The conduction bands are as low at a point near k = (0.57, 0, −0.22), to within 0.01 eV.", "The remaining notes are on the crystal's structure and ground state.", "The magnetic order is undecided, since the lowest states are too close to rank with confidence.", "The gap depends on the order: in r²SCAN and on the same k-points, another state, with opposed spins and no net moment, has a gap that is 0.05 eV wider."]}, "run_times": {"this_property": ["HSE06 single point with band energies, 2 runs (11 atoms, 48 k-points, bands at 6 k-points, spin-polarised): 34 to 36 s each on 16 vCPUs (AMD EPYC).", "PBEsol+U single point, 2 runs (11 atoms, 18 k-points, spin-polarised): 7 to 8 s each on 4 vCPUs (AMD EPYC).", "PBEsol+U search for the lowest filling of the orbitals (11 atoms, 18 k-points, spin-polarised, light settings): 49 s on 4 vCPUs (AMD EPYC).", "Together these used 23 vCPU-minutes."]}}